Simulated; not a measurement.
{"formula": "BaCrWO6", "space_group": "C2", "property": "magnetocrystalline anisotropy and orbital moments", "method": {"name": "r²SCAN with spin–orbit coupling, in the projected form, by second variation", "program": "dft", "known_error": "Our tests hardly cover such a crystal, and so don't give its error. r²SCAN has no unique form for spins that can tilt. On 60 random magnets with small cells, in the DFT code but with older PAW data and coarser k-meshes, the spin–orbit part in its multicollinear form, which we trust less, differed from the projected form's by a median of 21%, and had the other sign for 6. In the projected form, second variation came within 10% of self-consistent runs for 56 of the 58 of those that had both."}, "notes": ["These values belong to the calculated collinear order, which may well not be the real one, and another order would have others.", "With so heavy an element, second variation can be a third off a self-consistent result.", "The anisotropy is for 0 K, and includes the dipolar energy. We haven't tested the orbital moments against measurements.", "An element's sites are numbered as they come in the structure.", "The remaining notes are on the crystal's structure and ground state.", "In our tests on oxides, the gap in r²SCAN with a U missed measured ones by 0.5 eV on average, and was about as often too wide as too narrow.", "r²SCAN+U can choose the wrong magnetic order, or give one to a crystal that really has none."], "caution": "Some of these results are doubtful; see the notes after them.", "values": {"anisotropy_constant_MJ_per_m3": 0.074, "anisotropy_energy_meV_per_magnetic_atom": 0.061, "easy_axis": "[1 0 0.07]", "hard_axis": "b", "direction_is_clear_of_the_known_error": null, "spin_magnetisation_T": 0.18, "orbital_moments_μB": {"spins along [1 0 0.07]": {"Cr": -0.03, "W": -0.004}, "spins along [−0.04 0 1]": {"Cr": -0.017, "W": -0.007}}}, "structure": {"cell": {"a": 5.071, "b": 9.101, "c": 5.675, "beta": 91.91}, "sites": [["Ba", "2a", 0, 0, 0], ["Cr", "2b", 0, 0.3421, 0.5], ["W", "2b", 0, 0.6665, 0.5], ["O", "4c", 0.1067, 0.5013, 0.3127], ["O", "4c", 0.2029, 0.2045, 0.3014], ["O", "4c", 0.2052, 0.7966, 0.3066]], "relaxed_in": "r²SCAN+U (U = 1 eV on Cr and 3 eV on W)", "starting_structure": "a calculated one from the Alexandria database"}, "ground_state": {"method": "r²SCAN+U", "program": "dft", "energy_above_hull_meV_per_atom": 87, "magnetic_order": "ferromagnetic", "kind_of_order_is_decided_in_this_method": false}, "notes_on_the_results": {"notes": ["These values may be far off, even in sign, since it is an insulator whose Cr has 2 of one spin's d orbitals, and none of the other's, over 80% full.", "Spin–orbit coupling is added to the collinear state by second variation. In r²SCAN the spin moments within atomic spheres are Cr 1.68, W 0.03, O3 −0.03 μB. This calculation leaves out the U, so its moments and gap differ from the ground state's. Without spin–orbit coupling, and on a rough k-mesh, the gap is about 0.9 eV.", "The easiest direction comes out as [1 0 0.07]. Spins along [−0.04 0 1] cost 0.061 meV per magnetic atom more, and along b, the hardest, 0.097. The barrier between the first two is K = 0.074 MJ/m³, to within about 0.005 from the k-points and their smearing. In our tests on insulators semilocal functionals have missed by as much as this K, so which direction is easiest is in some doubt.", "In meV per magnetic atom, the energy along [−0.04 0 1] less that along [1 0 0.07] is made of +0.058 from spin–orbit coupling in second variation and +0.002 from the dipolar fields between the atoms (without a sample's shape). Half the change in each element's spin–orbit energy is Ba +0.000, Cr +0.024, W +0.032, O +0.003. That splits what two elements cause together equally between them, and would add up to the first part if second order were exact.", "Orbital moments are means over a site's atoms, projected on orthogonalised (Löwdin) atomic orbitals, in second variation, and positive where parallel to the atom's spin.", "The anisotropy field 2|K|/M would be 1.05 T and the hardness 1.71, but no field, magnetic hardness or energy product is given as a value where μ₀M is under 0.2 T.", "The dipolar part is summed over the spin density of the run without spin–orbit coupling. It leaves out each atom's field on itself, taking an atom to be all the points that lie nearest to it. With touching spheres as the atoms, it would be +0.001 meV per magnetic atom, in place of +0.002.", "In its projected form, r²SCAN sees the spin density only along the direction that is being tested, so a tilt of the spins away from that direction has no exchange field.", "The finest k-mesh has 864 points, with a smearing of 0.05 eV. The directions are compared by their free energies at that smearing. The PAW data and the cutoff, of 594 eV, are the defaults of the DFT code.", "The remaining notes are on the crystal's structure and ground state.", "The magnetic order is undecided, since the lowest states are too close to rank with confidence."]}, "run_times": {"this_property": ["r²SCAN single point, 2 runs (9 atoms, spin-polarised): 42 s (81 k-points) and 50 s (108 k-points) on 4 vCPUs (Intel Xeon).", "NumPy and SciPy, dipolar sum over the spin density: 9 s on 4 vCPUs (Intel Xeon).", "r²SCAN single point with force-theorem magnetic anisotropy, continued from the converged state (9 atoms, 108 k-points, 864-point k-mesh for the non-self-consistent bands, spin-polarised): 6.9 min on 4 vCPUs (Intel Xeon).", "Together these used 34 vCPU-minutes."]}}